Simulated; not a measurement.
{"formula": "Cs3Ag2PuBr9", "space_group": "P-3m1", "property": "plasma frequency and Fermi velocity", "method": {"name": "r²SCAN+U (U = 1 eV on Pu)", "program": "The DFT code and BoltzTraP2 26.3.1", "known_error": "In our tests on 28 metals, its plasma frequencies missed the measured ones by 13% in the median and were mostly too high, most of all in the magnets Fe and FeSn, at 1.7 and 2.6 times the measured."}, "notes": ["BoltzTraP2 interpolated the bands from 2186 irreducible k-points. The sums over the Fermi surface are at 300 K, without spin–orbit coupling, averaged over magnetic domains. The plasma frequency is Drude's, unscreened. All electrons are taken to have one mean free path λ, which isn't calculated. Correlations that make electrons heavier are left out.", "In reality an actinide's 5f bands are much changed by spin–orbit coupling and by correlation, which are left out, so these figures are only a rough guide wherever those bands reach the Fermi level.", "These figures depend on the U, and this method can leave a real Mott insulator metallic.", "These are the figures of the magnetic order that is given, and can change much with that order.", "The remaining notes are on the crystal's structure and ground state.", "r²SCAN+U can choose the wrong magnetic order, or give one to a crystal that really has none."], "caution": "The crystal's structure or ground state is in some doubt; see the notes after the results.", "values": {"plasma_frequency_eV": 0.76, "rms_fermi_velocity_1e5_m_per_s": 1.63, "resistivity_times_mean_free_path_1e-16_ohm_m2": 151, "lowest_plasma_frequency_eV": 0.65, "highest_plasma_frequency_eV": 0.81, "resistivity_times_mean_free_path_along_best_axis_1e-16_ohm_m2": 137, "resistivity_times_mean_free_path_along_worst_axis_1e-16_ohm_m2": 189, "spin_polarisation_of_current_percent": 97}, "structure": {"cell": {"a": 7.929, "c": 9.771}, "sites": [["Cs", "1a", 0, 0, 0], ["Cs", "2d", "1/3", "2/3", 0.3107], ["Ag", "2d", "1/3", "2/3", 0.851], ["Pu", "1b", 0, 0, 0.5], ["Br", "3e", 0.5, 0, 0], ["Br", "6i", 0.1688, 0.8312, 0.665]], "relaxed_in": "r²SCAN+U (U = 1 eV on Pu)", "starting_structure": "a calculated one from the Alexandria database"}, "ground_state": {"method": "r²SCAN+U", "program": "dft", "energy_above_hull_meV_per_atom": 13, "magnetic_order": "ferromagnetic"}, "notes_on_the_results": {"notes": ["The plasma frequency is 0.81 eV in the ab plane and 0.65 along c, with a root mean square of 0.76.", "The resistivity times λ is 137 × 10⁻¹⁶ Ω m² in the ab plane and 189 along c, with a harmonic mean of 151.", "The mean plasma frequency is 0.76 eV for the majority spin and 0.09 eV for the minority spin, which add in squares. In these sums the two spins have 0.29 and 0.01 states per eV and atom, with root-mean-square velocities of 1.65 and 0.99 × 10⁵ m/s. With one relaxation time, the current's spin polarisation is 97%, in favour of the majority spin.", "The remaining notes are on the crystal's structure and ground state.", "The ground state's moments on plutonium are the spins alone, without the orbital moments that spin–orbit coupling brings. The real moments on plutonium, and their order, may be quite different, or they may vanish.", "An order of the f orbitals strains the crystal by up to 0.7% and shifts atoms by up to 0.02 Å, which is averaged out in the structure that is given.", "The ground state's Fermi level lies about 0.2 eV below a gap of about 0.8 eV, with 1 hole between them for every 15 atoms.", "The crystal comes out as a metal with its U, which suits insulators: a U favours moments, and an order of charges or orbitals that would open a gap can be missed."]}, "run_times": {"this_property": ["r²SCAN+U single point with band energies, 14 runs (15 atoms, 196 k-points, spin-polarised): from 4.8 min to 10 min (both of those: bands at 437 k-points) on 16 vCPUs (Intel Xeon), summing to 1.7 h.", "BoltzTraP2, band interpolation and Boltzmann transport, 5 runs (15 atoms, 5 bands): from 2 s (46 irreducible k-points) to 25 s (2,186 irreducible k-points) on 4 vCPUs (AMD EPYC), summing to 36 s.", "Together these used 27 vCPU-hours."]}}